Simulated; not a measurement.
{"formula": "KSrCuF6", "space_group": "P312", "property": "magnetic ordering temperature, exchange couplings and magnons", "method": {"name": "r²SCAN fit to collinear orders' energies, with a classical Monte Carlo", "program": "The DFT code and UppASD 6.0.2", "known_error": "Our tests had too few crystals with such spins to give its error."}, "notes": ["The couplings are from the energies of collinear orders, with the relaxed crystal held. 14 runs were made, in cells of up to 36 atoms. The k-meshes have 16 to 48 points.", "The Curie–Weiss temperature is much rougher than an ordering temperature, and can have the wrong sign where couplings compete.", "With the same couplings, quantum spins S would have mean-field and Curie–Weiss temperatures (S + 1)/S times as large as these classical ones.", "The remaining notes are on the crystal's structure and ground state.", "r²SCAN can choose the wrong magnetic order, or give one to a crystal that really has none."], "caution": "Some of these results are doubtful; see the notes after them.", "values": {"neel_temperature_K": null}, "structure": {"cell": {"a": 5.779, "c": 4.964}, "sites": [["K", "1a", 0, 0, 0], ["Sr", "1d", "1/3", "2/3", 0.5], ["Cu", "1e", "2/3", "1/3", 0], ["F", "6l", 0.4128, 0.0522, 0.777]], "relaxed_in": "r²SCAN", "starting_structure": "a guess, made by putting other elements into a known structure and scaling its cell"}, "ground_state": {"method": "r²SCAN", "program": "dft", "energy_above_hull_meV_per_atom": 86, "magnetic_order": "antiferromagnetic"}, "notes_on_the_results": {"notes": ["This fit gave KCuF₃ five times its measured temperature, so with spins on Cu none of the figures below is given as a value.", "They are fitted to E = −Σ J e·e over pairs of unit vectors, so a positive J favours parallel spins. There are 4 couplings, out to 7.6 Å, which take in those of longer bonds. The fit misses the energies by 0.00 meV per spin, where those energies span 1.5 meV per spin. The spins are Cu 2.0 μB, by the orders' net moments.", "The chief couplings in meV, each with the first atom's number of such neighbours and how their spins lie: Cu–Cu +0.03 (2 at 4.96 Å, opposed), +0.02 (6 at 5.78 Å, parallel), −0.26 (6 at 7.62 Å, opposed), 0.00 (6 at 7.62 Å, opposed).", "All of one atom's couplings add up to: Cu +1.56 meV. In such a sum each counts as positive where it favours this order. In the model, parallel spins lie 1.5 meV per spin above this order, with the structure held.", "In the model this order is stable against every small turn, so no spiral, canting or other order lies lower.", "In a classical Monte Carlo (UppASD) it orders at 4.5 K, against 6.0 K in mean field. The Curie–Weiss temperature is −5.3 K for these classical spins.", "Magnons, by UppASD's linear spin-wave theory without anisotropy: their band is 1.6 meV wide, and long waves travel at 1.1 km/s.", "The remaining notes are on the crystal's structure and ground state.", "Without a U, the gap in r²SCAN of a compound with moments on an open d shell can be several times too narrow."]}, "run_times": {"this_property": ["r²SCAN single point, 6 runs (18 atoms, spin-polarised): from 27 s (48 k-points) to 43 s (32 k-points) on 4 vCPUs (Intel Xeon), summing to 3.4 min.", "r²SCAN single point, 8 runs (36 atoms, spin-polarised): from 12 s to 28 s (both of those: 18 k-points) on 16 vCPUs (Intel Xeon), summing to 2.5 min.", "UppASD, classical Heisenberg Monte Carlo temperature scan with the model's ground state and spin waves (2 spins and 20 couplings per cell, supercells of some thousands of spins): 15 s on 16 vCPUs (Intel Xeon).", "Together these used 58 vCPU-minutes."]}}